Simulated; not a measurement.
{"material": "amorphous InGaZnO₄", "defect": "Cl in place of O", "method": "These results are calculated by density functional theory, in the hybrid HSE06 unless a key names another functional. The film is modelled by 6 periodic cells, with no surface, which were chosen from 8 for a low energy and a wide gap. First the learned potential PET-MAD-S 1.6 quenched them from the melt at about 60 K/ps, with springs to keep hot anions from pairing. r²SCAN then aged each by keeping whichever of over 100 local disturbances lowered it, and r²SCAN+rVV10 relaxed it to zero stress. Plain r²SCAN then relaxed its atoms once more. Each site is a random O atom of a cell. The film only relaxes about the defect, and isn't melted or annealed with it, so an impurity that was there during growth may be bonded otherwise. Our plane-wave PAW DFT code relaxed each charge at fixed volume and spin, first in r²SCAN (500 eV) from distorted starts and from the neighbouring charges' structures, and then in HSE06 (450 eV) from the best of those, at the k-point (¼, ¼, ¼), with Γ too for the band edges. Spin–orbit coupling and zero-point motion are left out. Charged cells have Kumagai and Oba's correction, and vertical levels that of Gake et al., both in our own code, with the film's dielectric constants from perturbation theory in r²SCAN, at Γ in one to three of its cells.", "known_error": "In our tests, mostly on vacancies, H and main-group guests in oxides and nitrides, a site's thermodynamic level in HSE06 moved by 0.05 eV in VASP at the same structures (root mean square), by 0.2 in a cell four times as large, and by 0.2 with 60% more starts, which moved a mean of six sites by 0.1. Most hardly moved, and a few by 1 eV or more. Those starts moved HSE06's vertical levels by 0.4 eV, and formation energies in both HSE06 and r²SCAN by 0.2, apart from two sites in Si₃N₄. Where we compared them, HSE06's gaps of such cells lay from about 1.5 eV under measured ones (SiO₂ and AlN) to about 1 over (Nb₂O₅), so whether a level near an edge is in a real film's gap isn't settled.", "check_against_measurements": "In HSE06, eleven vertical levels in amorphous oxides were 0.9 eV from measured absorption, photoemission and detrapping energies (root mean square), which misses our bar of 0.6, though an absorption also has the attraction that these leave out. The error in a change was 1.2 eV, against 2.1 for predicting none. HSE06's thermodynamic levels in two silicate glasses failed against redox potentials in melts: under 80% of pairs were in order, and changes were worse than predicting none. A melt compensates each charge and these cells don't, and the errors follow the defect's charge, by about 1 eV for each unit.", "definitions": "A level is the Fermi level at which two relaxed charges are equal in energy, whatever barrier lies between them. A vertical level keeps the atoms of its first charge, and has no attraction between electron and hole. Each method's edges are its own highest filled and lowest empty levels of the same cell with nothing added. They can be tail states, and they and the film's own traps can lie on the miscoordinated atoms that a fast quench leaves. U is the level at which a charge gains an electron less that at which it loses one. It is given only at sites where every carrier is on or beside the defect, so its mean needn't be the difference of the mean levels. A carrier counts as spread if under about half of it lies in a sphere of 15 atoms' volume. So small a cell can't hold a shallow, hydrogen-like state. A state with no unpaired electron is spin-restricted. Each method has its own state of each charge, which is the lowest that it found, except that one with a spread carrier has to be 0.7 eV lower to count, and one with a carrier trapped elsewhere 0.5 eV. Charges that weren't tried can be lower, as the film itself can trap further carriers. A bond is any contact within 0.45 Å of the covalent radii's sum that no third atom bridges at over 80°. Formation energies have the Fermi level at the method's own valence edge, and exchange atoms with Cl₂ molecules and O₂ molecules. They leave out what the glass itself gained, where undoing the defect shows a gain. An atom's spin or share is that in its Voronoi cell.", "charges_tried": ["+1", "0", "−1"], "site": "5 of 6", "place_angstrom": [5.39, 4.55, 9.18], "bonds_of_the_O_that_was_there_in_r2scan": "Ga at 1.86, Zn at 1.95, In at 2.04 Å", "the_host_cells_atoms_by_number_of_bonds_in_r2scan": {"Ga": {"4": 8, "5": 6, "6": 1}, "In": {"5": 9, "6": 6}, "O": {"3": 26, "4": 33, "5": 1}, "Zn": {"4": 9, "5": 6}}, "structure_before_relaxing_made_from_the_r2scan_host": {"lattice_angstrom": [[10.6, -0.059, 0.395], [-0.066, 11.175, 0.141], [0.393, 0.138, 10.858]], "positions_angstrom": {"Ga1": [1.38, 1.58, 4.5], "Ga2": [7.53, 7.0, 7.79], "Ga3": [9.62, 3.79, 11.62], "Ga4": [6.83, 8.03, 1.94], "Ga5": [9.24, 5.79, 5.77], "Ga6": [1.79, 3.6, 10.09], "Ga7": [7.7, 9.01, 9.91], "Ga8": [8.9, 9.95, 2.84], "Ga9": [10.63, 9.94, 10.48], "Ga10": [6.16, 10.02, 4.34], "Ga11": [10.18, 0.3, 7.82], "Ga12": [4.55, 5.73, 8.02], "Ga13": [0.6, 0.94, 1.08], "Ga14": [3.79, 7.86, 2.95], "Ga15": [2.96, 10.73, 3.1], "In16": [4.74, 8.88, 8.29], "In17": [4.04, 1.18, 6.01], "In18": [5.61, 6.95, 5.17], "In19": [6.97, 5.19, 2.85], "In20": [2.23, 6.42, 6.03], "In21": [8.05, 1.34, 9.71], "In22": [6.56, 4.03, 5.97], "In23": [4.73, 2.64, 8.94], "In24": [10.04, 5.07, 8.82], "In25": [2.7, 0.05, 8.93], "In26": [8.59, 1.82, 3.44], "In27": [10.65, 8.45, 7.77], "In28": [0.81, 7.82, 3.64], "In29": [9.82, 7.12, 0.9], "In30": [0.23, 4.5, 3.02], "O31": [0.6, 2.84, 11.37], "O32": [8.21, 6.08, 9.19], "O33": [2.21, 4.14, 2.46], "O34": [0.51, 6.43, 2.05], "O35": [2.48, 11.25, 4.87], "O36": [0.88, 3.6, 8.49], "O37": [1.32, 8.24, 10.39], "O38": [10.33, 5.34, 10.89], "O39": [8.12, 6.76, 2.06], "O40": [5.58, 7.15, 3.04], "O41": [2.74, 2.77, 5.14], "O42": [0.54, 1.57, 6.31], "O43": [2.83, 6.67, 3.99], "O44": [3.86, 10.44, 7.25], "O45": [8.47, 1.33, 7.61], "O46": [1.84, 1.09, 2.49], "O47": [6.68, 8.7, 5.5], "O48": [3.15, 2.37, 10.46], "O49": [8.86, 3.96, 2.55], "O50": [7.97, 11.05, 4.67], "O51": [1.2, -0.35, -0.07], "O52": [6.78, 8.56, 8.34], "O53": [3.13, 1.77, 7.86], "O54": [9.65, 8.81, 4.06], "O55": [5.58, 0.54, 4.77], "O56": [8.51, 3.34, 10.25], "O57": [6.19, 5.92, 7.02], "O58": [2.16, 9.14, 2.52], "O59": [5.65, 2.38, 6.96], "O60": [4.06, 10.01, 10.06], "O61": [4.07, 7.58, 6.56], "O62": [4.29, 9.35, 4.07], "O63": [10.51, 2.56, 4.36], "O64": [3.48, 7.29, 1.2], "O65": [7.12, 10.67, 10.28], "O66": [7.86, 2.65, 5.19], "O67": [10.95, 5.73, 5.14], "O68": [5.98, 4.92, 0.96], "O69": [9.68, 0.44, 2.34], "O70": [9.35, 9.18, 1.2], "O71": [4.34, 11.2, 1.99], "O72": [1.4, 8.38, 5.66], "O73": [4.21, 7.08, 9.25], "O74": [0.95, 6.62, 7.83], "O75": [9.0, 7.33, 6.73], "O76": [7.11, 1.85, 1.99], "O77": [5.32, 4.84, 4.45], "O78": [6.61, 8.07, 11.09], "O79": [1.01, 10.21, 8.31], "O80": [9.51, 10.02, 7.08], "O81": [9.87, 11.61, 9.85], "O82": [7.02, 9.69, 2.68], "O83": [9.47, 8.56, 9.65], "O84": [2.6, 5.19, 10.42], "O85": [4.55, 2.83, 2.53], "O86": [6.02, 1.85, 10.33], "O87": [9.13, 4.42, 7.02], "O88": [7.72, 5.6, 4.8], "O89": [3.25, 4.88, 7.04], "Zn90": [2.38, 8.95, 0.52], "Zn91": [7.26, 0.97, 6.08], "Zn92": [7.14, 4.77, 10.0], "Zn93": [3.66, 4.05, 3.83], "Zn94": [3.07, 9.4, 5.75], "Zn95": [8.57, 9.28, 5.63], "Zn96": [1.99, 3.18, 6.99], "Zn97": [5.28, 6.62, 10.97], "Zn98": [5.12, -0.26, 0.12], "Zn99": [5.55, 1.21, 2.92], "Zn100": [2.28, 5.76, 1.36], "Zn101": [5.82, 2.95, 1.01], "Zn102": [2.97, 2.49, 1.53], "Zn103": [9.54, 2.65, 6.36], "Zn104": [2.14, 6.77, 9.43], "Cl105": [5.39, 4.55, 9.18]}}, "gap_in_hse06_ev": 2.5, "gap_in_r2scan_ev": 1.34, "levels": [{"charges": "+1/0", "above_valence_edge_in_hse06_ev": null, "below_conduction_edge_in_hse06_ev": null, "notes_on_hse06": ["Here there is no value, as a carrier is spread over the cell at charge 0."]}, {"charges": "0/−1", "above_valence_edge_in_hse06_ev": null, "below_conduction_edge_in_hse06_ev": null, "notes_on_hse06": ["Here there is no value, as a carrier is spread over the cell at charge 0 and −1."]}], "states_in_hse06": [{"charge": "+1", "unpaired_electrons": 0, "lowest_of_the_charges_tried_at_fermi_levels": "throughout the gap", "formation_energy_in_hse06_ev": -0.46, "formation_energy_in_r2scan_ev": 0.46, "correction_included_in_hse06_ev": 0.2, "bonds_of_the_added_Cl": "Ga at 2.42, In at 2.45, Zn at 2.52 Å", "unpaired_electrons_tried_in_either_method": [0], "starts": {"HSE06": 1, "r²SCAN": 6}, "largest_force_ev_per_angstrom": 0.013, "relaxed_positions_of_atoms_that_moved_over_0.15_angstrom": {"Ga12": [4.38, 6.04, 7.74], "In16": [4.75, 9.01, 8.17], "In19": [7.1, 5.04, 3.03], "In20": [2.09, 6.4, 5.97], "In24": [9.86, 4.85, 8.91], "In29": [9.92, 7.18, 1.07], "O38": [10.01, 5.42, 10.99], "O49": [8.98, 3.91, 2.64], "O56": [8.7, 3.25, 10.2], "O68": [6.35, 4.77, 1.19], "O73": [3.96, 7.28, 9.08], "O74": [0.8, 6.56, 7.79], "O76": [7.25, 1.76, 1.96], "O78": [6.75, 7.91, 11.07], "O84": [2.36, 5.33, 10.49], "Zn92": [7.87, 5.97, 10.98], "Zn93": [3.79, 3.97, 3.84], "Zn97": [5.04, 7.11, 10.7], "Zn101": [6.05, 2.93, 0.92], "Zn104": [1.93, 6.8, 9.37], "Cl105": [5.33, 4.85, 9.62]}}, {"charge": "0", "unpaired_electrons": 1, "carriers": "some spread over the cell", "bonds_of_the_added_Cl": "Ga at 2.43, In at 2.47, Zn at 2.50 Å", "atoms_with_most_spin": [{"atom": "In23", "spin": 0.03, "from_the_added_atom_angstrom": 2.5, "bonds": "O at 2.03, O at 2.09, O at 2.12, O at 2.15, Cl at 2.47 Å"}], "unpaired_electrons_tried_in_either_method": [1], "starts": {"HSE06": 3, "r²SCAN": 12}, "largest_force_ev_per_angstrom": 0.016, "relaxed_positions_of_atoms_that_moved_over_0.15_angstrom": {"Ga12": [4.38, 6.04, 7.74], "In16": [4.75, 9.02, 8.17], "In19": [7.1, 5.03, 3.03], "In20": [2.09, 6.39, 5.96], "In22": [6.66, 4.03, 6.09], "In24": [9.86, 4.85, 8.91], "In29": [9.92, 7.18, 1.07], "O38": [10.0, 5.43, 11.0], "O49": [8.98, 3.91, 2.64], "O56": [8.7, 3.26, 10.2], "O68": [6.35, 4.77, 1.19], "O73": [3.96, 7.28, 9.08], "O74": [0.8, 6.55, 7.79], "O76": [7.26, 1.76, 1.95], "O78": [6.76, 7.91, 11.07], "O84": [2.36, 5.33, 10.49], "Zn92": [7.87, 5.97, 10.98], "Zn93": [3.79, 3.97, 3.84], "Zn97": [5.05, 7.1, 10.7], "Zn101": [6.05, 2.93, 0.92], "Zn104": [1.94, 6.81, 9.36], "Cl105": [5.33, 4.85, 9.63]}}, {"charge": "−1", "unpaired_electrons": 0, "carriers": "some spread over the cell", "bonds_of_the_added_Cl": "Ga at 2.44, In at 2.48, Zn at 2.51 Å", "unpaired_electrons_tried_in_either_method": [0, 2], "starts": {"HSE06": 1, "r²SCAN": 18}, "largest_force_ev_per_angstrom": 0.047, "relaxed_positions_of_atoms_that_moved_over_0.15_angstrom": {"Ga12": [4.37, 6.04, 7.74], "In16": [4.76, 9.02, 8.18], "In19": [7.09, 5.02, 3.04], "In20": [2.09, 6.37, 5.96], "In22": [6.65, 4.02, 6.11], "In24": [9.86, 4.86, 8.91], "In29": [9.92, 7.18, 1.07], "O38": [9.99, 5.42, 11.01], "O56": [8.68, 3.26, 10.2], "O68": [6.33, 4.78, 1.19], "O73": [3.97, 7.28, 9.08], "O74": [0.79, 6.54, 7.8], "O76": [7.26, 1.76, 1.95], "O78": [6.76, 7.91, 11.07], "O84": [2.35, 5.32, 10.49], "Zn92": [7.87, 5.97, 10.99], "Zn97": [5.06, 7.09, 10.71], "Zn101": [6.05, 2.94, 0.92], "Zn104": [1.95, 6.81, 9.36], "Cl105": [5.33, 4.84, 9.64]}}]}